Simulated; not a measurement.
{"film": "amorphous InGaZnO₄ (cooled at 270 K/ps)", "defect": "an oxygen vacancy", "method": "Plane-wave PAW DFT in VASP 6.6.1, with the potentials In_d, Ga_d_GW, Zn, O and H, at 450 eV, in a periodic amorphous cell of about 72 metal atoms, made self-consistent at the one k-point (¼, ¼, ¼). Each run begins with a rough one in PBEsol, which in a charged cell gives a BRMIX warning, as it starts from neutral atoms. Every run is a single point at a structure that r²SCAN relaxed in our DFT code, in a cell that a learned potential had quenched. A defect's structure is a minimum from a search about one site. It needn't be the lowest there, nor its charge the stable one. The cell has one defect for about 100 O, and a uniform background cancels any charge. Its O are matched to the perfect film's by the least movement, which also names any vacant site, and a distance from the defect is from the nearest of that site and its H. The O K edge is the absorption of X-rays by one O's 1s electron, in the dipole approximation, as the mean of three polarisations. The cell is made self-consistent, without spin, with a whole 1s electron or half of one taken from that O and from the cell, in the meta-GGA r²SCAN or LAK. With that density held, the empty levels are found at four special k-points. A line's energy is its level, plus the cost in total energy of the whole hole in the same functional, plus one constant for each method, which puts crystalline ZnO's highest peak at 537.6 eV, the median of seven published spectra, which span 1.1 eV. Lines are Gaussians, 1 eV wide at half height, and there are no vibrations or excitations of a second electron. Everything is for 528 to 548 eV. The edge is where the cross-section first reaches 0.25 Mb, the mean energy is weighted by it, and a peak is a maximum that stands out by 3% of the highest. An initial-state shift is the depth of r²SCAN's 1s level with no hole, less the mean in the perfect cell. For that, the levels of the half of the atoms that lie furthest from the defect are aligned with the perfect cell's. The O is the hydroxyl's, or at a vacancy the one within 4 Å whose level the vacancy changes most, up or down. It's compared with the O at the same site of the perfect film. A film's spectrum would be the mean over all its O. The initial-state shifts aren't corrected for the charged defect's periodic images or background. In, Ga and Zn count as bonded to O within 2.65, 2.35 and 2.5 Å, and to H within 2.45, 2.2 and 2.25, and H to O within 1.3.", "film's_making": "The film is modelled by 8 cubic, periodic and stoichiometric cells of 168 atoms, with no surface and no hydrogen of their own. A learned potential cooled each from a melt, at 270 K/ps from 1,900 to 700 K, at no pressure. r²SCAN relaxed the cells to zero pressure, though a cube keeps a shear stress of about 1 GPa, and aged them: it put a vacancy (neutral, and +2) or a proton at each O, or a hydride beside each metal atom, relaxed, undid that and relaxed again, and kept any form that was over 0.04 eV lower with no O–O or metal–metal bond. A wider search can still find lower ones. A sputtered or ALD film isn't made so, and its structure may differ.", "known_errors": "At three sites in r²SCAN with a whole hole, a 3×3×3 mesh in place of the four k-points changed the cross-section by 1% on average, and moved the edge and peaks by at most 0.1 eV, though a faint peak can come or go. No larger cell was tried, and no second code has repeated a spectrum.", "lab_check": "Six measured peaks of crystalline β-Ga₂O₃, In₂O₃ and Mg(OH)₂ were compared with our nearest ones. On the scale that we had fixed beforehand, from the highest peaks of ZnO and MgO, r²SCAN's with a whole hole were 1.0 eV off on average, or 30% of the peaks' spacing, which misses our bar of 15%. That matched different peaks of MgO, so after seeing the spectra we set the scale here on ZnO alone. On it the miss is 0.5 eV (15%) with a whole hole in either functional, which is no fresh test. Half a hole does as well on the oxides, but gives no separate first peak in the hydroxide. The heights weren't checked, and we found no measured spectrum of a film like these or of a defect.", "series": "O K edges: oxygen vacancies in amorphous InGaZnO₄ (cooled at 270 K/ps)", "cell": {"name": "cell 6, site 100", "atoms_with_no_defect": "In24 Ga24 Zn24 O96", "side_Å": 12.91, "film's_density_g/cm³": 5.75}, "charge": "+2", "metals_about_the_vacant_site_in_the_perfect_film": "In2Zn2", "atoms_within_4_Å_of_the_defect_or_described_below,_by_their_numbers_in_this_cell,_xyz_in_Å": "the vacant site: 0.00 0.00 0.00; O 163: -0.07 -1.35 1.77; In 7: 2.14 -0.14 -0.98; Zn 55: -1.28 0.04 1.98; In 3: -0.14 -2.37 -0.06; O 136: -2.35 0.27 0.36; O 121: 0.89 1.83 -1.38; Zn 64: -0.29 2.52 0.16; O 97: 2.48 0.70 0.88; O 154: -1.71 -1.80 -1.24; O 146: 2.03 -1.95 0.29; O 108: 0.82 -0.57 -2.71; O 93: -0.40 1.91 2.14; Zn 68: 1.46 1.40 2.42; Ga 37: -3.27 -1.10 -0.53; In 17: 1.83 -1.68 2.48; Zn 50: -1.99 -0.75 -2.88; Ga 25: -3.17 1.88 0.48; In 9: 0.41 1.42 -3.48; O 109: -2.11 3.25 -0.13; O 91: 0.67 -3.45 -1.70", "O": "atom 93", "is": "the most changed O within 4 Å", "neighbours_(and_how_many_O_each_metal_has)": "Ga at 1.92 Å (4 O), Zn at 1.96 Å (4 O), Zn at 2.07 Å (4 O), Zn at 2.08 Å (4 O)", "from_the_defect_Å": 2.9, "in_the_perfect_film": "Ga at 1.87 Å (4 O), Zn at 1.95 Å (4 O), Zn at 2.01 Å (5 O), Zn at 2.43 Å (5 O)", "moved_from_there_Å": 0.07, "initial-state_shift_in_r²SCAN_eV": 0.95, "of_which_the_change_from_the_perfect_film_eV": 0.67, "absorption_in_the_perfect_film": {"cross-section_in_Mb_at_every_0.5_eV_from_528_eV": {"r²SCAN, whole hole": "0.00 0.00 0.00 0.00 0.00 0.00 0.02 0.07 0.18 0.34 0.53 0.72 0.94 1.21 1.29 1.26 1.08 0.91 0.85 0.80 0.67 0.56 0.54 0.51 0.44 0.40 0.42 0.43 0.37 0.30 0.30 0.31 0.32 0.32 0.32 0.32 0.34 0.37 0.39 0.42 0.42", "r²SCAN, half a hole": "0.00 0.00 0.00 0.00 0.00 0.02 0.05 0.12 0.22 0.32 0.43 0.55 0.74 1.02 1.38 1.46 1.23 1.14 1.17 1.11 0.89 0.77 0.74 0.68 0.60 0.59 0.62 0.54 0.42 0.38 0.39 0.39 0.38 0.36 0.36 0.38 0.40 0.42 0.45 0.46 0.43", "LAK, whole hole": "0.00 0.00 0.00 0.00 0.00 0.01 0.03 0.08 0.20 0.37 0.55 0.73 0.95 1.20 1.24 1.21 1.04 0.88 0.82 0.77 0.63 0.52 0.52 0.49 0.42 0.38 0.40 0.42 0.36 0.30 0.29 0.31 0.31 0.31 0.31 0.32 0.33 0.36 0.39 0.41 0.40"}, "peaks_in_eV_(and_Mb)": {"r²SCAN, whole hole": "534.9 (1.29)", "r²SCAN, half a hole": "535.3 (1.49)", "LAK, whole hole": "534.8 (1.24), 541.4 (0.42)"}, "edge_eV": {"r²SCAN, whole hole": 532.24, "r²SCAN, half a hole": 532.16, "LAK, whole hole": 532.15}, "mean_energy_eV": {"r²SCAN, whole hole": 538.4, "r²SCAN, half a hole": 538.68, "LAK, whole hole": 538.35}}, "absorption_with_the_defect": {"cross-section_in_Mb_at_every_0.5_eV_from_528_eV": {"r²SCAN, whole hole": "0.00 0.00 0.00 0.00 0.00 0.00 0.00 0.02 0.07 0.22 0.43 0.69 1.03 1.29 1.35 1.29 1.22 1.06 0.94 0.87 0.76 0.64 0.53 0.45 0.41 0.37 0.35 0.36 0.36 0.33 0.29 0.28 0.29 0.30 0.32 0.32 0.30 0.29 0.30 0.33 0.37", "r²SCAN, half a hole": "0.00 0.00 0.00 0.00 0.00 0.00 0.02 0.06 0.14 0.24 0.35 0.51 0.73 1.06 1.35 1.47 1.44 1.28 1.21 1.22 1.11 0.93 0.76 0.67 0.60 0.52 0.51 0.49 0.44 0.38 0.35 0.35 0.36 0.36 0.36 0.35 0.33 0.33 0.34 0.38 0.42", "LAK, whole hole": "0.00 0.00 0.00 0.00 0.00 0.00 0.01 0.03 0.10 0.28 0.49 0.75 1.05 1.25 1.29 1.21 1.14 1.01 0.93 0.85 0.73 0.61 0.50 0.42 0.39 0.35 0.34 0.35 0.34 0.32 0.29 0.28 0.29 0.30 0.32 0.31 0.29 0.28 0.29 0.32 0.36"}, "peaks_in_eV_(and_Mb)": {"r²SCAN, whole hole": "534.9 (1.36)", "r²SCAN, half a hole": "535.6 (1.48)", "LAK, whole hole": "534.8 (1.30)"}, "edge_eV": {"r²SCAN, whole hole": 532.57, "r²SCAN, half a hole": 532.55, "LAK, whole hole": 532.44}, "mean_energy_eV": {"r²SCAN, whole hole": 538.22, "r²SCAN, half a hole": 538.54, "LAK, whole hole": 538.16}}, "change_from_the_perfect_film_eV": {"edge": {"r²SCAN, whole hole": 0.33, "r²SCAN, half a hole": 0.38, "LAK, whole hole": 0.29}, "mean energy": {"r²SCAN, whole hole": -0.18, "r²SCAN, half a hole": -0.14, "LAK, whole hole": -0.19}}, "run_times": ["r²SCAN ground state, with core levels and field gradients, in VASP, 2 runs (167 to 168 atoms): 670 to 866 s each on 16 vCPUs (AMD EPYC, Intel Xeon).", "r²SCAN single point with a core hole, and its absorption at that density, in VASP, 2 runs (167 to 168 atoms): 2,372 to 2,671 s each on 16 vCPUs (AMD EPYC, Intel Xeon).", "r²SCAN single point with half a core hole, and its absorption at that density, in VASP, 2 runs (167 to 168 atoms): 1,797 to 2,354 s each on 16 vCPUs (AMD EPYC).", "LAK single point with a core hole, and its absorption at that density, in VASP, 2 runs (167 to 168 atoms): 1,977 to 2,589 s each on 16 vCPUs (Intel Xeon).", "LAK ground state, with core levels and field gradients, in VASP, 2 runs (167 to 168 atoms): 645 to 957 s each on 16 vCPUs (AMD EPYC, Intel Xeon)."]}